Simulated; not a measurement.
{"formula": "Y2AgSi", "space_group": "Amm2", "property": "plasma frequency and Fermi velocity", "method": {"name": "r²SCAN", "program": "The DFT code and BoltzTraP2 26.3.1", "known_error": "In our tests on 28 metals, its plasma frequencies missed the measured ones by 13% in the median and were mostly too high, most of all in the magnets Fe and FeSn, at 1.7 and 2.6 times the measured."}, "notes": ["BoltzTraP2 interpolated the bands from 968 irreducible k-points. The sums over the Fermi surface are at 300 K, without spin–orbit coupling. The plasma frequency is Drude's, unscreened. All electrons are taken to have one mean free path λ, which isn't calculated. Correlations that make electrons heavier are left out."], "values": {"plasma_frequency_eV": 2.56, "rms_fermi_velocity_1e5_m_per_s": 3.57, "resistivity_times_mean_free_path_1e-16_ohm_m2": 28.6, "lowest_plasma_frequency_eV": 1.83, "highest_plasma_frequency_eV": 3.47, "resistivity_times_mean_free_path_along_best_axis_1e-16_ohm_m2": 16.8, "resistivity_times_mean_free_path_along_worst_axis_1e-16_ohm_m2": 47.7}, "structure": {"cell": {"a": 4.247, "b": 4.11, "c": 10.911}, "sites": [["Y", "2a", 0, 0, 0], ["Y", "2b", 0.5, 0, 0.2781], ["Ag", "2a", 0, 0, 0.7128], ["Si", "2b", 0.5, 0, 0.557]], "relaxed_in": "r²SCAN", "starting_structure": "a calculated one from the Alexandria database"}, "ground_state": {"method": "r²SCAN", "program": "dft", "energy_above_hull_meV_per_atom": 42, "magnetic_order": "none"}, "notes_on_the_results": {"notes": ["The plasma frequency is 3.47 eV along b, 2.05 along a and 1.83 along c, with a root mean square of 2.56. On their own k-mesh, these sums have 0.47 states per eV and atom at the Fermi level.", "The resistivity times λ is 16.8 × 10⁻¹⁶ Ω m² along b, 41.2 along a and 47.7 along c, with a harmonic mean of 28.6."]}, "run_times": {"this_property": ["r²SCAN single point with band energies, 4 runs (4 atoms, 480 k-points): from 27 s (bands at 150 k-points) to 38 s (bands at 320 k-points) on 4 vCPUs (Intel Xeon), summing to 2.2 min.", "r²SCAN single point with band energies (4 atoms, 480 k-points, bands at 968 k-points): 8 s on 16 vCPUs (AMD EPYC).", "BoltzTraP2, band interpolation and Boltzmann transport, 3 runs (4 atoms, 5 bands): from 3 s (150 irreducible k-points) to 5 s (968 irreducible k-points) on 4 vCPUs (AMD EPYC), summing to 11 s.", "Together these used 12 vCPU-minutes."]}}